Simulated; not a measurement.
{"formula": "LiPb2BiTe4", "space_group": "P2/m", "property": "spin–orbit splittings at the band edges", "method": {"name": "r²SCAN with spin–orbit coupling", "program": "dft", "known_error": "In our tests on 11 semiconductors with no atom heavier than tellurium, r²SCAN's split-off energies were typically 5% under the measured ones (in Carrier and Wei, arXiv:cond-mat/0403409), while its gaps are usually too narrow, and its spin splittings have had only one test against measurement (Sakano et al., arXiv:1205.3005)."}, "notes": ["The bands, and so the gap, were made self-consistent with spin–orbit coupling, with no atom moved.", "The remaining notes are on the crystal's structure and ground state.", "Without spin–orbit coupling, the gap in r²SCAN+rVV10 of a compound of Pb, Bi or Po can be far wider than the real one, as it is in PbTe and Bi₂Te₃.", "With spin–orbit coupling a gap in r²SCAN+rVV10 is usually too narrow, so it needn't be nearer the real one than the gap without."], "structure": {"cell": {"a": 7.711, "b": 4.489, "c": 7.744, "beta": 108.99}, "sites": [["Li", "1a", 0, 0, 0], ["Pb", "1f", 0, 0.5, 0.5], ["Pb", "1g", 0.5, 0, 0.5], ["Bi", "1e", 0.5, 0.5, 0], ["Te", "2m", 0.246, 0, 0.7652], ["Te", "2n", 0.2401, 0.5, 0.2353]], "relaxed_in": "r²SCAN+rVV10", "starting_structure": "a calculated one from the Alexandria database"}, "values": {"r²SCAN_gap_without_the_coupling_eV": 0.29, "r²SCAN_gap_with_the_coupling_eV": 0.0}, "ground_state": {"method": "r²SCAN+rVV10", "program": "dft", "energy_above_hull_meV_per_atom": 32, "magnetic_order": "none"}, "notes_on_the_results": {"notes": ["With the coupling any gap is under 0.05 eV in this functional, so there are no band edges to tell of.", "The remaining notes are on the crystal's structure and ground state.", "Spin–orbit coupling takes the ground state's density of states at the Fermi level from 0.00 to 0.05 per eV per atom."]}, "run_times": {"this_property": ["r²SCAN single point, 2 runs (8 atoms): 9 s (36 k-points) and 23 s (144 k-points) on 4 vCPUs (Intel Xeon).", "r²SCAN single point with band energies (8 atoms, 96 k-points, bands at 163 k-points): 17 s on 16 vCPUs (Intel Xeon).", "r²SCAN single point with band energies, 3 runs (8 atoms, 96 k-points): from 20 s (bands at 6 k-points) to 42 s (bands at 61 k-points) on 4 vCPUs (Intel Xeon), summing to 83 s.", "r²SCAN+SOC single point with band energies (8 atoms, 54 k-points, with a search for the band edges over many further k-points): 14 s on 16 vCPUs (Intel Xeon).", "Together these used 16 vCPU-minutes."]}}